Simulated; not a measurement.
{"formula": "AcPuN2Br", "space_group": "P2_1/m", "property": "effective masses", "method": {"name": "r²SCAN without spin–orbit coupling or phonons, as the bare bands' conductivity masses, averaged over each edge's carriers at 300 K", "program": "The DFT code and BoltzTraP2 26.3.1"}, "notes": ["A carrier's mass is the harmonic mean over directions.", "The distance to the next band is the least at one k-point, among the states within 0.1 eV of the edge.", "Spin–orbit coupling splits a degenerate valence top, and can make the holes' density-of-states mass lighter.", "The moments are held in their order, which a real crystal may have lost at 300 K. Another order, even of nearly the same energy, can halve or double a heavy mass.", "Values are capped at 50 mₑ. A heavier mass is only rough, and the interpolation's noise can make it far too light.", "In reality an actinide's 5f bands are much changed by spin–orbit coupling and by correlation, which are left out, so the figures for any edge that is made of them are only a rough guide.", "The remaining notes are on the crystal's structure and ground state.", "A partly filled 5f shell has several states in r²SCAN, and a calculation can end in one that is up to 0.1 eV per atom above the lowest, with another gap and another ranking of the magnetic orders.", "r²SCAN puts the filled 5f levels of plutonium too high and the empty ones too low, so the real gap may be much wider than r²SCAN's, as it was by 1.5 to 2 eV in our tests of three dioxides.", "With spin–orbit coupling a gap in r²SCAN is usually too narrow, so it needn't be nearer the real one than the gap without.", "r²SCAN can choose the wrong magnetic order, or give one to a crystal that really has none."], "caution": "Some of these results are doubtful; see the notes after them.", "values": {"electron_mass_mₑ": 14, "electron_masses_by_direction_mₑ": {"along b": 6.8, "along c": 14, "normal to the bc plane": "over 50"}, "electron_density_of_states_mass_mₑ": 11, "effective_density_of_conduction_states_at_300_K_per_cm3": 9.7e+20, "distance_to_the_next_conduction_band_of_its_spin_eV": 0.02, "hole_mass_mₑ": 5.5, "hole_masses_by_direction_mₑ": {"along b": 2.6, "along c": 6.2, "normal to the bc plane": "over 50"}, "hole_density_of_states_mass_mₑ": 7.6, "effective_density_of_valence_states_at_300_K_per_cm3": 5.3e+20, "distance_to_the_next_valence_band_of_its_spin_eV": 0.0}, "structure": {"cell": {"a": 7.606, "b": 4.279, "c": 8.014, "beta": 110.73}, "sites": [["Ac", "2e", 0.1717, 0.25, 0.4315], ["Pu", "2e", 0.1418, 0.25, 0.9297], ["N", "2e", 0.0002, 0.25, 0.6468], ["N", "2e", 0.9498, 0.25, 0.0817], ["Br", "2e", 0.5257, 0.25, 0.2624]], "relaxed_in": "r²SCAN", "starting_structure": "a calculated one from the Alexandria database"}, "ground_state": {"method": "r²SCAN", "program": "dft", "energy_above_hull_meV_per_atom": 9, "magnetic_order": "antiferromagnetic", "kind_of_order_is_decided_in_this_method": false}, "notes_on_the_results": {"notes": ["Electrons: 6.76 mₑ along b, 14.5 along c and over 56000 normal to the bc plane, with a harmonic mean of 13.8. Their density-of-states mass, with all bands and valleys, is 11.4 mₑ. At the edge's own wavevector, the next band of its spin lies 0.17 eV higher. Among the states within 0.1 eV of the edge, that vertical distance falls to about 0.02 eV.", "Holes: 2.63 mₑ along b, 6.18 along c and 18000 normal to the bc plane, with a harmonic mean of 5.53. Their density-of-states mass, with all bands and valleys, is 7.65 mₑ. Two bands of one spin meet at the edge, to within 5 meV.", "HSE06 puts a band edge in another valley, so the masses may differ from these.", "The gap of these bands, 0.72 eV, is well under HSE06's, 1.89, so their edges may be other states than the real ones, or have other shapes.", "The magnetic cell is twice as large as the crystal's primitive cell. That folds the bands, so the next band can be the same one, brought from another wavevector.", "The remaining notes are on the crystal's structure and ground state.", "The ground state's moments on plutonium are the spins alone, without the orbital moments that spin–orbit coupling brings. The real moments on plutonium, and their order, may be quite different, or they may vanish.", "The magnetic order is undecided, since the lowest states are too close to rank with confidence."], "on_the_method": {"known_error": "We have no test on magnets or on bands as narrow as its electrons' and holes', whose masses depend strongly on the functional, and whose real carriers often hop as small polarons."}}, "run_times": {"this_property": ["r²SCAN single point with band energies, 6 runs (20 atoms, 100 k-points, spin-polarised): from 57 s (bands at 33 k-points) to 6.4 min (bands at 320 k-points) on 16 vCPUs, summing to 18 min.", "BoltzTraP2, band interpolation and Boltzmann transport (20 atoms, 16 bands, 461 irreducible k-points): 5 s on 4 vCPUs (AMD EPYC).", "Together these used 4.9 vCPU-hours."]}}